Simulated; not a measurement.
{"formula": "HfZr3O8", "space_group": "I-42m", "property": "point defect", "of": {"defect": "Nb on Hf's site"}, "method": {"name": "HSE06 supercell at one k-point, with the atoms relaxed from where r²SCAN left them after a search in PBEsol, and corrected for its size, with r²SCAN's changes of energy in a larger supercell of 144 atoms", "program": "VASP 6.6.1, with our DFT code for the band gap and the permittivities, and pydefect 0.10.1 for the correction", "known_error": "Twenty donors' levels were 0.13 eV from measured ones on average, but the eight deeper than 0.1 eV were 0.3 off and the worst 1.2; those tests had no larger supercell and no relaxation in the hybrid."}, "notes": ["Charges from +1 to −1 were calculated, in a supercell of 60 atoms whose images lie 9.6 Å apart. There, at one mean-value k-point, away from Γ, VASP relaxed ten defect structures with PBEsol, and then, with r²SCAN, the best at each charge that the defect held. A relaxation stops, often at its first step in the second functional, once it is predicted to gain under 4 meV more in the first or 8 meV in the second, and that gain is counted. One that runs out of steps may have up to 50 meV left. The size correction (after Kumagai and Oba) uses a static permittivity of 18 to 86 by axis.", "Where Nb has a partly filled d or f shell, its levels are less sure, since its starting structures and spins are r²SCAN's, and a hybrid too can misplace such a shell.", "Each charge's spin was chosen in PBEsol, at a k-point that splits degenerate levels, so a higher one may be the true one. Only the nearest neighbours are listed, so longer bonds may be left out.", "The remaining notes are on the crystal's structure and ground state.", "The gap in r²SCAN is typically 20 to 30% too narrow, by our tests."], "caution": "Some of these results are doubtful; see the notes after them.", "structure": {"cell": {"a": 5.084, "c": 10.444}, "sites": [["Hf", "2a", 0, 0, 0], ["Zr", "2b", 0, 0, 0.5], ["Zr", "4d", 0, 0.5, 0.25], ["O", "8i", 0.2487, 0.2487, 0.098], ["O", "8i", 0.2501, 0.2501, 0.8487]], "relaxed_in": "r²SCAN", "starting_structure": "an ordered model of a disordered alloy, made by putting other elements into a structure from the Materials Project or the Crystallography Open Database and relaxing it with the learned potential PET-OMat"}, "values": {"host_band_gap_eV": 5.84, "stable_charges": [1, 0, -1], "transition_levels": [{"charges": "+1/0", "above_valence_band_eV": 3.93, "below_conduction_band_eV": 1.91}, {"charges": "0/-1", "above_valence_band_eV": 4.42, "below_conduction_band_eV": 1.42}], "capture_of_a_carrier": {"charge_before": 0, "captures": "hole", "zero_phonon_line_eV": 3.93, "relaxation_energy_eV": 1.04, "mean_phonon_energy_meV": 74, "huang_rhys_factor": 14.1, "classical_barrier_to_nonradiative_capture_eV": 1.99, "emission_peak_if_radiative_eV": 2.88, "emission_width_at_300_K_eV": 0.69}}, "ground_state": {"method": "r²SCAN", "program": "our DFT code", "energy_above_hull_meV_per_atom": 32, "magnetic_order": "none"}, "notes_on_the_results": {"notes": ["VASP then relaxed the perfect cell and three of the defect's structures in HSE06, on the same lattice. The perfect cell's atoms hardly moved. The valence-band top is the perfect cell's highest level, moved by r²SCAN's step from its k-point to the true top. The gap of 5.84 eV is HSE06's by our DFT code on r²SCAN's structure, plus the 0.01 eV by which relaxing widened it at the cell's k-point. These values leave out spin–orbit coupling, which hardly changes the ground state's gap.", "With r²SCAN, VASP also relaxed the states that are stable or nearly so in a larger supercell, of 144 atoms whose images lie 12.0 Å apart, and corrected them likewise. That changed their energies by +0.01 eV at +1, −0.01 eV at 0 and +0.04 eV at −1. HSE06 wasn't run in that cell, and its energies at those charges are given the same changes.", "As the Fermi level rises through the gap, the defect's charge goes from +1 to 0, then −1. (+1/0) lies 3.93 eV above the valence-band top and 1.91 eV below the conduction-band bottom. (0/−1) lies 4.42 eV above the valence-band top and 1.42 eV below the conduction-band bottom.", "Counting from the valence-band top, the study from r²SCAN's energies, in HSE06's gap of 5.83 eV on r²SCAN's structure, has (+1/0) at 4.08 eV; (0/−1) at 4.48 eV.", "At a charge of +1, it has 8 O at 1.92 to 2.48 Å, where Hf had 8 O at 2.06 to 2.40 Å. At a charge of 0, with one unpaired electron and 93% of the atoms' spin on one Nb, it has 8 O at 2.02 to 2.47 Å, where Hf had 8 O at 2.06 to 2.40 Å. At a charge of −1, with two unpaired electrons and 94% of the atoms' spin on one Nb, it has 8 O at 2.14 to 2.43 Å, where Hf had 8 O at 2.06 to 2.40 Å.", "The defect's own relaxation in HSE06 gained 0.01 eV at +1, 0.01 eV at 0 and 0.01 eV at −1.", "At a charge of 0 the defect can capture a hole from the valence-band top, which frees 3.93 eV. The atoms then move, by 1.9 amu^½ Å in mass-weighted distance, and give 1.04 eV to phonons, so the emission peaks at 2.88 eV. Of that relaxation, 0.44 eV is the correction for the cell's size, mostly for the ions' polarisation beyond it. The motion and its forces are only those within the cell. By the forces that set off that motion, the phonons' mean energy is 74 meV, and so the Huang–Rhys factor is 14. That makes the band 0.65 eV wide at half its height in the cold, and 0.69 eV at 300 K. The two states' parabolas cross 2.0 eV up, which is the classical barrier to capture without light. Any error in HSE06's gap passes into these energies. Stiff modes rule the phonons' mean energy, so the Huang–Rhys factor is a lower bound. In our one test, HSE06 put the emission of C in GaN 0.6 eV too low.", "HSE06 often makes so wide a gap too narrow, by a few tenths of an eV or, in the widest, by over 2 eV, so levels may lie further from one edge or both than is given, and one just inside the true gap may be missed."]}, "run_times": {"this_property": ["Our DFT code, HSE06 single point with band energies (12 atoms, 75 k-points, bands at 7 k-points): 78 s on 16 vCPUs (AMD EPYC).", "Our DFT code, r²SCAN single point with band energies (12 atoms, 147 k-points, bands at 4 k-points): 10 s on 4 vCPUs (AMD EPYC).", "Our DFT code, r²SCAN DFPT Γ-point phonons, permittivity and Born charges with their ground state (12 atoms, 75 k-points, 75-point k-mesh for the density and further k-points of its own for the field's response): 21 s on 16 vCPUs (AMD EPYC).", "pydefect, finite-size charge corrections, 15 runs: 2 to 3 s each on 4 vCPUs (AMD EPYC), summing to 33 s.", "Its runs, timed or not, include those on the perfect crystal, and the semilocal search for the defect's structures."]}}